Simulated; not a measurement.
{"material": "amorphous C₃₈Si₃₈H₂₄ at 1.773 g/cm³", "nominal_atomic_percent": {"C": 38.0, "H": 24.0, "Si": 38.0}, "how_its_cells_were_made": "Learned potentials (NEPs) cooled 6 melts of about 120 atoms (starting temperature 3200 to 3800 K) at 7 to 130 K/ps, at the stated density. Of several coolings of each, the amorphous one of lowest energy was annealed by the learned potential PET-MAD. The amorphous ones were 6 from the NEP fitted to PBEsol. VASP, in r²SCAN+rVV10 without spin, then relaxed each glass's atoms at 0 K. Springs hindered gas molecules from forming while it was hot. The density is an input. So fast a quench leaves far more dangling bonds than a real film has, and the composition may really crystallise or unmix.", "cell": "Number 2 of 6. One cell's values scatter about the glass's.", "atoms_in_the_cell": {"C": 47, "H": 30, "Si": 47}, "structure": {"method": "A learned potential's quench, last relaxed in r²SCAN+rVV10 by our DFT code.", "cubic_cell_side_angstrom": 12.149, "positions_angstrom": {"C": [[0.12, 11.74, 10.04], [11.65, 8.86, 10.53], [4.05, 0.53, 10.31], [1.62, 11.82, 2.87], [6.03, 2.56, 11.41], [5.49, 6.32, 7.72], [8.18, 7.43, 11.28], [8.95, 10.7, 1.56], [3.25, 2.9, 5.73], [10.68, 8.04, 0.67], [4.0, 4.47, 0.17], [6.81, 7.06, 8.28], [6.58, 5.97, 1.43], [1.31, 6.64, 11.07], [1.43, 9.08, 1.07], [0.35, 8.86, 9.25], [4.99, 4.06, 3.1], [6.76, 11.48, 6.06], [5.69, 8.9, 10.47], [5.78, 3.65, 6.17], [4.33, 10.66, 2.35], [3.34, 7.72, 8.74], [4.02, 3.61, 9.23], [6.48, 2.8, 0.63], [6.27, 6.39, 4.68], [6.63, 9.16, 1.34], [2.82, 9.93, 10.68], [1.81, 0.22, 0.18], [4.89, 10.5, 8.35], [3.45, 11.29, 5.49], [5.03, 1.23, 4.48], [5.42, 5.95, 10.64], [1.47, 2.01, 9.52], [5.39, 8.78, 6.2], [6.66, 11.45, 11.12], [4.17, 7.72, 0.96], [4.17, 1.26, 7.65], [4.16, 10.58, 0.76], [11.41, 11.02, 0.74], [6.91, 0.14, 2.73], [2.08, 11.41, 8.17], [7.46, 9.44, 4.12], [2.9, 4.7, 9.48], [8.3, 3.23, 2.53], [9.36, 10.33, 10.88], [4.06, 1.51, 1.63], [8.92, 0.96, 0.43]], "H": [[2.27, 3.33, 5.57], [9.42, 10.57, 5.91], [2.11, 9.13, 6.6], [11.92, 8.93, 8.32], [2.36, 9.42, 3.98], [0.41, 6.04, 10.83], [4.26, 1.2, 0.6], [10.31, 7.15, 1.18], [8.6, 4.57, 0.11], [0.81, 12.09, 3.55], [0.72, 10.9, 5.82], [9.38, 3.3, 2.61], [6.79, 3.25, 6.34], [6.91, 0.02, 6.91], [1.36, 3.98, 11.74], [2.63, 7.44, 3.17], [7.69, 6.43, 8.13], [3.32, 6.87, 6.06], [12.03, 0.93, 7.4], [9.22, 1.78, 11.91], [0.04, 4.43, 9.55], [1.07, 3.81, 7.48], [11.82, 1.86, 11.67], [1.0, 6.38, 8.28], [10.59, 0.7, 2.73], [0.36, 8.16, 3.54], [0.88, 6.56, 1.85], [7.86, 3.39, 3.52], [1.42, 2.34, 2.01], [10.86, 9.57, 3.04]], "Si": [[7.36, 7.55, 0.72], [8.38, 11.4, 11.92], [6.57, 0.33, 4.54], [0.75, 0.53, 8.54], [0.74, 1.03, 11.05], [4.78, 3.1, 4.62], [1.25, 3.83, 8.95], [0.28, 8.06, 12.01], [8.03, 10.06, 5.73], [5.92, 5.49, 6.15], [7.02, 8.76, 7.4], [7.64, 1.65, 1.66], [1.52, 7.38, 9.26], [6.09, 8.25, 4.48], [7.55, 4.31, 1.13], [3.25, 11.54, 11.59], [4.91, 6.16, 0.33], [5.09, 4.04, 10.76], [4.69, 3.28, 1.5], [11.13, 10.66, 11.02], [4.2, 6.11, 9.17], [3.09, 9.05, 0.26], [3.29, 1.92, 9.37], [2.22, 1.1, 1.77], [5.76, 0.85, 10.84], [5.02, 0.31, 2.7], [4.21, 7.57, 7.03], [5.06, 8.79, 2.34], [2.39, 5.0, 11.36], [4.1, 9.2, 9.55], [2.93, 10.76, 3.66], [3.72, 1.01, 5.84], [5.04, 10.56, 6.43], [5.79, 9.97, 12.01], [5.91, 5.55, 3.14], [1.37, 10.38, 9.57], [2.02, 10.62, 6.5], [6.67, 7.3, 10.2], [3.86, 11.9, 8.6], [1.36, 7.82, 2.5], [10.13, 0.01, 1.49], [9.71, 8.51, 11.16], [10.46, 9.63, 1.61], [0.99, 10.96, 1.25], [4.39, 3.06, 7.34], [7.51, 10.36, 2.56], [6.49, 10.21, 9.36]]}}, "density": {"method": "It's an input.", "g_per_cm3": 1.77}, "pressure": {"method": "The static pressure at that density, in r²SCAN+rVV10 by our DFT code.", "known_error": "It was within 1.5 GPa of VASP's in 19 films. It depends on the quench, and isn't a prediction of a deposited film's stress.", "gpa": -1.9}, "thermal_conductivity": {"method": "Calculated by the harmonic theory of Allen and Feldman, in r²SCAN+rVV10 without spin, by our plane-wave PAW DFT code. That relaxed the cell's atoms again at its volume, to 0.003 eV/Å, and found its force constants by perturbation theory, at 500 eV and the k-point (¼, ¼, ¼). They were interpolated to 4×4×4 wavevectors. The long-ranged forces of the Born charges are left out in this cell, where the filled and empty levels at that k-point, which may be a defect's, lie within 0.5 eV, and the levels there are smeared by 0.05 eV. A mode's diffusivity sums its couplings to the others by the heat flux, and we gave that sum's delta function a Gaussian's standard deviation of 1.7 meV, which is four spacings of the lower half of the modes. The modes have Bose–Einstein statistics, and the structure is frozen at every temperature. Anharmonicity, the long free paths of sound waves, any electrons' heat and a film's interfaces are left out.", "known_error": "It failed its check, and can read far too low. For 17 films of silicon nitride, silicon and carbon at room temperature, it gave a median 0.7 of the measured value, and 0.4 to 1.0 for eight in ten. It told them apart no better than one constant does. Hydrogenated silicon came out at a third of the measured value, and a bulk diamond-like carbon at under a tenth. Three carbon films read 0.8 to 1.5 at room temperature, and 0.4 to 0.9 at 100 K.", "cautions": ["Some of these results are doubtful; see the notes after them."], "at_300_k_w_per_m_k": 0.602, "along_x_y_and_z_at_300_k_w_per_m_k": [0.419, 0.727, 0.659], "by_temperature_w_per_m_k": {"100 K": 0.268, "150 K": 0.398, "200 K": 0.49, "250 K": 0.555, "300 K": 0.602, "400 K": 0.661, "500 K": 0.694, "600 K": 0.714}, "notes_on_the_results": {"cautions": ["In this cell, halving or doubling the Gaussian changes the value at 100 K by 12%."]}}, "notes_on_the_results": {"remarks": ["The cells that count have small voids, as 4% of their volume lies over 2.5 Å from any atom."]}, "run_times": ["r²SCAN+rVV10 relaxation, perturbation theory and Allen–Feldman sums in our DFT code (124 atoms): 1,670 s on 16 vCPUs (AMD EPYC)."]}